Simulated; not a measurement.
{"formula": "CrPt3", "space_group": "Pm-3m", "property": "phonon spectrum", "method": {"name": "harmonic phonons by finite displacements in r²SCAN", "program": "The DFT code for the forces and phonopy 4.13 for the interpolation, with our own scripts for the force constants and sums", "known_error": "In our tests on crystals that r²SCAN makes magnetic metals, the highest optical frequency at Γ, without any longitudinal shift, was typically 4% from the measured one and at worst 19% (12 crystals), but it gave a stable ferromagnet (hcp Co) a large imaginary mode in two programs."}, "notes": ["The force constants are from frozen waves at 6 distinct wavevectors, on a superlattice that is at least 7 Å across.", "In its magnetic state the force constants repeat in a cell 2 times the primitive one, in which modes are counted.", "The electrons are smeared by 0.15 eV, which weakens any anomaly that comes from the Fermi surface.", "The modes are counted in a larger cell than the crystal's primitive one, and each wave holds several of the crystal's own. So Γ, the zone's boundary and a wave that doubles the cell are here the larger cell's, and no frequency counts as the crystal's value at one of those.", "On a superlattice under 10 Å across the displacements may be off by 5% or more, since it has few of the long waves on which they rest.", "The sums over the modes are given whether or not the crystal survives to each temperature, and leave out anharmonicity, thermal expansion, the electrons' part and the spins' part.", "The k-points can move a metal's low modes far: in our tests a denser mesh raised one by half in one metal, and made a large imaginary one real in another.", "An instability that the Fermi surface causes between the calculated wavevectors could be missed, as could a weak one to a uniform strain.", "The Debye temperature is that of a Debye spectrum with the same mean frequency, and can lie far from the usual one, which rests on the sound waves.", "Wavevectors q are in the reciprocal axes of the conventional cell.", "The values leave out spin–orbit coupling.", "The remaining notes are on the crystal's structure and ground state.", "A non-collinear magnetic order, of which none was calculated, may be lower.", "r²SCAN can give a metal moments that are too large, or that the real one lacks, and can choose the wrong order."], "caution": "The crystal's structure or ground state is in some doubt; see the notes after the results.", "values": {"has_imaginary_modes": false, "highest_frequency_cm-1": 231, "dispersion_in_the_larger_cell_cm-1": {"(ζ, 0, 0)": {"ζ = 0": [0, 0, 0, 77, 77, 77, 100, 100, 120, 120, 121, 121, 149, 166, 166, 171, 171, 172, 198, 198, 210, 210, 210, 231], "ζ = 1/8*": [24, 25, 42, 74, 79, 79, 97, 100, 116, 119, 120, 128, 143, 163, 168, 169, 171, 172, 199, 201, 209, 209, 211, 228], "ζ = 1/4*": [47, 49, 66, 78, 85, 86, 98, 101, 105, 115, 116, 132, 142, 155, 163, 167, 170, 179, 200, 205, 206, 208, 214, 223], "ζ = 3/8*": [59, 67, 70, 89, 92, 96, 101, 102, 107, 108, 110, 119, 144, 152, 154, 166, 169, 185, 201, 203, 203, 214, 218, 218], "ζ = 1/2": [57, 78, 82, 85, 94, 100, 102, 103, 106, 106, 107, 122, 138, 146, 155, 165, 168, 187, 202, 202, 202, 216, 216, 220]}, "(ζ, ζ, 0)": {"ζ = 0": [0, 0, 0, 77, 77, 77, 100, 100, 120, 120, 121, 121, 149, 166, 166, 171, 171, 172, 198, 198, 210, 210, 210, 231], "ζ = 1/8*": [29, 34, 61, 73, 75, 87, 89, 107, 112, 118, 119, 133, 140, 157, 163, 170, 172, 177, 199, 204, 208, 208, 211, 226], "ζ = 1/4*": [52, 63, 71, 75, 82, 95, 103, 106, 111, 120, 123, 130, 136, 140, 143, 164, 178, 193, 203, 207, 208, 212, 214, 219], "ζ = 3/8*": [55, 76, 79, 82, 88, 92, 103, 106, 115, 116, 122, 127, 128, 134, 150, 151, 183, 206, 207, 211, 212, 215, 215, 216], "ζ = 1/2": [50, 79, 79, 84, 99, 99, 105, 105, 105, 111, 116, 128, 128, 130, 141, 159, 186, 208, 213, 214, 214, 216, 216, 216]}, "(ζ, ζ, ζ)": {"ζ = 0": [0, 0, 0, 77, 77, 77, 100, 100, 120, 120, 121, 121, 149, 166, 166, 171, 171, 172, 198, 198, 210, 210, 210, 231], "ζ = 1/8*": [37, 38, 67, 70, 76, 86, 102, 108, 114, 119, 119, 124, 147, 158, 163, 165, 176, 179, 200, 204, 206, 209, 210, 222], "ζ = 1/4*": [65, 65, 66, 68, 89, 90, 118, 118, 119, 122, 127, 128, 141, 142, 144, 149, 188, 191, 202, 202, 212, 212, 212, 213], "ζ = 3/8*": [62, 78, 79, 82, 86, 90, 108, 113, 116, 120, 123, 128, 131, 135, 146, 148, 188, 204, 206, 209, 213, 214, 215, 215], "ζ = 1/2": [50, 79, 79, 84, 99, 99, 105, 105, 105, 111, 116, 128, 128, 130, 141, 159, 186, 208, 213, 214, 214, 216, 216, 216]}}, "density_of_states": {"bin_width_cm-1": 20, "percent_of_modes": [0, 1, 3, 11, 12, 16, 13, 9, 6, 6, 24, 1]}, "mean_frequency_cm-1": 140, "mean_frequency_by_element_cm-1": {"Cr": 200, "Pt": 120}, "debye_temperature_of_the_mean_frequency_K": 269, "widest_gap_cm-1": 0, "zero_point_energy_meV_per_atom": 26.1, "vibrational_free_energy_meV_per_atom": {"50 K": 25, "100 K": 21, "200 K": -1, "298 K": -35, "600 K": -181, "1000 K": -434}, "vibrational_entropy_J_per_K_mol_atoms": {"50 K": 4.3, "100 K": 13.6, "200 K": 27.9, "298 K": 37.2, "600 K": 54.3, "1000 K": 66.9}, "isochoric_heat_capacity_J_per_K_mol_atoms": {"50 K": 8.9, "100 K": 17.8, "200 K": 22.7, "298 K": 23.9, "600 K": 24.7, "1000 K": 24.8}, "isochoric_specific_heat_at_298_K_J_per_g_K": 0.15, "mean_on_site_force_constant_N_per_m": {"Cr": 125, "Pt": 187}, "rms_displacement_along_one_axis_at_298_K_Å": {"Cr": 0.069, "Pt": 0.065}, "rms_displacement_along_one_axis_at_0_K_Å": {"Cr": 0.041, "Pt": 0.029}}, "structure": {"cell": {"a": 3.9}, "sites": [["Cr", "1a", 0, 0, 0], ["Pt", "3c", 0, 0.5, 0.5]], "relaxed_in": "r²SCAN", "starting_structure": "a measured one from the Crystallography Open Database"}, "ground_state": {"method": "r²SCAN", "program": "dft", "energy_above_hull_meV_per_atom": 0, "magnetic_order": "antiferromagnetic", "kind_of_order_is_decided_in_this_method": false}, "notes_on_the_results": {"notes": ["At Γ the 21 optical modes run from 77 to 231 cm⁻¹.", "On the zone's boundary, where a wave doubles the cell, the lowest mode at the softest points is 46 cm⁻¹ at q = (1/4, 0, 0), 50 cm⁻¹ at q = (1/2, 1/2, 0), 57 cm⁻¹ at q = (1/2, 0, 0) and 67 cm⁻¹ at q = (1/2, 1/2, 1/4). The softest has 94% of its kinetic energy on Pt. Pt moves furthest.", "The spectrum has no gap wider than 6 cm⁻¹.", "The forces are those of its calculated antiferromagnetic order at 0 K.", "The dispersion's lines are in the reciprocal axes of the conventional cell, and run from Γ up to the wave that doubles the cell in which modes are counted, so each point also has the modes that are folded onto it. A point with * is interpolated, which is least sure for the lowest branches, and can make a real mode imaginary. On a superlattice under 10 Å across, a low mode with * can be off by half or more, as one was in our test of HfVGe. The moments make some equivalent directions unlike. Each line is only one of those, and its indices don't say which.", "The remaining notes are on the crystal's structure and ground state.", "Learned potentials relaxed some other structures of this formula and put them higher, and DFT didn't calculate them, so one may still be lower.", "The magnetic order is undecided, since the lowest states are too close to rank with confidence.", "In its magnetic order, a distortion strains the crystal by up to 0.5% and shifts atoms by up to 0.04 Å, which is averaged out in the structure that is given."]}, "run_times": {"this_property": ["r²SCAN single point, 26 runs (spin-polarised): from 45 s (16 atoms, 400 k-points) to 29 min (32 atoms, 200 k-points) on 16 vCPUs, summing to 4.5 h.", "phonopy, phonon spectrum and thermal properties from given force constants (8 atoms): 1 s on 4 vCPUs (AMD EPYC).", "phonopy, phonon density of states from given force constants (8 atoms): 1 s on 4 vCPUs (AMD EPYC).", "phonopy, phonon dispersion from given force constants (8 atoms): 1 s on 4 vCPUs (AMD EPYC).", "Together these used 71 vCPU-hours."]}}